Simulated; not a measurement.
{"formula": "TaNb4Mn5", "space_group": "P4/mmm", "property": "orbital make-up of the electronic states", "method": {"name": "r²SCAN, with Löwdin's projections of the states", "program": "our DFT code", "known_error": "In our tests on 61 crystals, our DFT code and VASP agreed within 0.05 eV on a centre and 1 point on a share nine times in ten, but another choice of orbitals often changes a share by 10 to 60% of itself, and typically moves a centre by 0.1 eV, or by 0.3 for an early metal's d and 0.7 for a metal's p."}, "notes": ["Our DFT code projects the states on free atoms' orbitals, made orthogonal by Löwdin's method, and our own script averages over energy, so counts and shares are approximate.", "A shell's centre is the mean energy of the middle 80% of its filled states, over all its element's atoms, and its marks are the means around their 10% and 90% points. Its count includes its share of the bonds, so a formally empty shell has one too.", "Energies are from the Fermi level, and states are counted down to −12 eV, or −17 for Ta 5d and Nb 4d. A shell may have gaps between its marks, so its centre is a mean and needn't be a level. Weight in a distant band can pull a mark far out, and the centre too.", "Densities of states are of both spins, and are converged to about 5%, except beside narrow peaks and in dips. Those at the Fermi level are averaged over about 0.1 eV, so beside a steep edge they take in its tail.", "The rest of the states lies in shells that aren't named, such as most elements' outer s, or in no orbital, as between the atoms. Most metals' empty p shells aren't projected on, so their neighbours' counts and shares take in part of that weight.", "These states are calculated without spin–orbit coupling, which would split Ta 5d."], "structure": {"cell": {"a": 3.05, "c": 15.257}, "sites": [["Ta", "1a", 0, 0, 0], ["Nb", "2g", 0, 0, 0.1998], ["Nb", "2g", 0, 0, 0.3999], ["Mn", "1d", 0.5, 0.5, 0.5], ["Mn", "2h", 0.5, 0.5, 0.0997], ["Mn", "2h", 0.5, 0.5, 0.2999]], "relaxed_in": "r²SCAN", "starting_structure": "a calculated one from the Alexandria database"}, "values": {"filled_shells": {"Ta 5d": {"electrons_per_atom": 4.0, "centre_eV": -2.86, "lower_mark_eV": -4.6, "upper_mark_eV": -1.3}, "Nb 4d": {"electrons_per_atom": 4.3, "centre_eV": -2.79, "lower_mark_eV": -4.4, "upper_mark_eV": -1.2}, "Mn 3d": {"electrons_per_atom": 5.9, "centre_eV": -1.91, "lower_mark_eV": -3.6, "upper_mark_eV": -0.8}}, "states_at_the_fermi_level_per_eV_per_atom": 0.29, "mean_states_per_eV_per_atom_in_ranges_from_the_fermi_level": {"−1.5 to 0 eV": 1.13, "−0.3 to 0 eV": 0.28, "0 to 0.3 eV": 0.27, "0 to 1.5 eV": 1.24}, "shares_at_the_fermi_level_percent": {"Mn 3d": 49, "Nb 4d": 25, "Ta 5d": 5, "the rest": 21}, "states_at_the_fermi_level_per_eV_per_atom_of_its_element": {"Ta 5d": 0.14, "Nb 4d": 0.18, "Mn 3d": 0.28}}, "ground_state": {"method": "r²SCAN", "program": "our DFT code", "energy_above_hull_meV_per_atom": 50, "magnetic_order": "none"}, "notes_on_the_results": {"notes": ["Within 1.5 eV of the Fermi level the density of states, per eV and atom and averaged over about 0.1 eV, is highest (2.95) at +1.10 eV. Within 1.5 eV of the Fermi level it is lowest (0.27) at −0.10 eV."]}, "run_times": {"this_property": ["Our DFT code, r²SCAN single point with density of states (10 atoms, 432 k-points, 2,205-point k-mesh for the density of states): 18 s on 16 vCPUs (AMD EPYC)."]}}